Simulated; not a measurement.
{"formula": "TlAlW2O8", "space_group": "P-3m1", "property": "refractive index and optical absorption", "method": {"name": "r²SCAN by independent particles, moved to HSE06's gap, without excitons, local fields, phonons or spin–orbit coupling", "program": "dft", "known_error": "In our tests on 54 crystals with direct gaps over 1.2 eV, it missed the refractive index measured below the gap by 3% on average, while Abbe numbers were about a quarter too high, and absorption near the edge was often only half the measured."}, "notes": ["If p, d or f levels of Tl and W form a band edge, spin–orbit coupling mixes them, which can brighten a weak or forbidden transition, though not one that parity forbids.", "The onsets share the error of HSE06's gap. In our tests on 35 oxides of early transition metals to which it gave over 4 eV, HSE06's gap was always wider than the measured one, mostly an edge of absorption, by 1.0 eV on average.", "The remaining notes are on the crystal's structure and ground state.", "In a wide-gap oxide of Ti, V, Nb, Ta, Mo or W, the gap in r²SCAN is typically 0 to 15% below the measured edge of absorption, by our tests.", "With spin–orbit coupling a gap in r²SCAN is usually too narrow, so it needn't be nearer the real one than the gap without."], "caution": "Some of these results are doubtful; see the notes after them.", "values": {"refractive_index_at_long_wavelengths": 1.87, "electronic_permittivity": 3.48, "refractive_index_at_589_nm": 1.9, "refractive_index_at_589_nm_by_polarisation": {"across c": 1.89, "along c": 1.93}, "birefringence_at_long_wavelengths": 0.043, "birefringence_at_589_nm": 0.044, "abbe_number": 36, "onset_of_direct_absorption_at_1_per_μm_eV": 6.23, "onset_above_band_gap_eV": 0.13, "onset_of_direct_absorption_at_10_per_μm_eV": 6.3, "direct_absorption_at_589_nm_per_μm": 0, "efficiency_of_an_ideal_solar_cell_0.5_μm_thick_by_direct_absorption_percent": 0.0}, "structure": {"cell": {"a": 5.582, "c": 7.377}, "sites": [["Tl", "1a", 0, 0, 0], ["Al", "1b", 0, 0, 0.5], ["W", "2d", "1/3", "2/3", 0.2743], ["O", "2d", "1/3", "2/3", 0.0382], ["O", "6i", 0.1579, 0.8421, 0.35]], "relaxed_in": "r²SCAN", "starting_structure": "a calculated one from the Alexandria database"}, "ground_state": {"method": "r²SCAN", "program": "dft", "energy_above_hull_meV_per_atom": 18, "magnetic_order": "none"}, "notes_on_the_results": {"notes": ["Every transition is moved up by 0.99 eV, which makes the least direct gap 6.18 eV, as in HSE06. The band gap in HSE06 is 6.10 eV, and without phonons nothing is absorbed between the two.", "The transition across r²SCAN's least direct gap, at A, is forbidden or nearly so: its Kane energy 2|p|²/m is under 0.01 eV. The first transition at that point whose mean Kane energy is 1 eV or more lies 0.14 eV higher.", "The polarisations' onsets lie close together: their spread, from where one reaches 1 per μm to where all do, is 0.01 eV.", "Up to 13 eV, the mean ε₂, smoothed by 0.1 eV, has peaks of 5.6 at 7.0 eV, 5.8 at 8.7 eV, 4.5 at 10.1 eV and 3.8 at 11.3 eV.", "Spin–orbit coupling, which is left out, narrows the least direct gap by 0.14 eV, and may move the onsets by as much."]}, "run_times": {"this_property": ["HSE06 single point with band energies (12 atoms, 36 k-points, bands at 5 k-points): 14 s on 16 vCPUs (Intel Xeon).", "r²SCAN single point with independent-particle optics (12 atoms, 100 k-points, 97 bands, k·p interpolation between the k-points): 36 s on 4 vCPUs (Intel Xeon).", "r²SCAN single point with independent-particle optics (12 atoms, 100 k-points, 1 k-point for the optics, 36 empty bands): 8 s on 4 vCPUs (AMD EPYC).", "Together these used 6.7 vCPU-minutes."]}}